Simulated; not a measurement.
{"formula": "La2Cu3InGa4", "space_group": "P-4m2", "property": "relaxed structure and formation energy", "method": {"name": "r²SCAN", "program": "dft", "known_error": "On alloys and other crystals with few anions or none in our tests, it missed measured formation enthalpies by 0.05 eV per atom and volumes by 1.5% on average. Its competing phases and elements may have used any of our builds. Put on one zero, their energies agreed within 0.13 meV per atom in nine of ten, but about one magnetic run in fifty ended in another state."}, "notes": ["A learned potential took the relaxation's first steps, and DFT finished it. No distortion of lower symmetry was looked for, except any that an order of spins or orbitals brings, so the crystal may be unstable against one.", "The hull is built from a list of measured and predicted phases of these elements, in the same method. Most of those were relaxed by a learned potential and then loosely by DFT, which in a few left the potential's cell as it was.", "In our tests the cohesive energies of 22 transition metals missed by 0.4 eV per atom on average, and a compound carries its elements' errors in proportion.", "The states at the Fermi level are averaged over about 0.1 eV.", "A label such as Cu1 counts that element's sites, in the structure's order.", "The formation energy is relative to double hcp La, fcc Cu, tetragonal In and α-Ga.", "Our list of phases has no other structure of this formula, so none was compared."], "structure": {"cell": {"a": 4.288, "c": 10.556}, "sites": [["La", "2g", 0, 0.5, 0.2626], ["Cu", "1a", 0, 0, 0], ["Cu", "2g", 0, 0.5, 0.6201], ["In", "1b", 0.5, 0.5, 0], ["Ga", "1c", 0.5, 0.5, 0.5], ["Ga", "1d", 0, 0, 0.5], ["Ga", "2g", 0, 0.5, 0.8486]], "relaxed_in": "r²SCAN", "before_relaxation": {"source": "a calculated one from the Alexandria database", "space_group": "P-4m2", "cell": {"a": 4.309, "c": 10.694}, "sites": [["La", "2g", 0, 0.5, 0.2621], ["Cu", "1a", 0, 0, 0], ["Cu", "2g", 0, 0.5, 0.6213], ["In", "1b", 0.5, 0.5, 0], ["Ga", "1c", 0.5, 0.5, 0.5], ["Ga", "1d", 0, 0, 0.5], ["Ga", "2g", 0, 0.5, 0.8482]]}}, "values": {"formation_energy_eV_per_atom": -0.521, "energy_above_hull_meV_per_atom": 15, "cohesive_energy_eV_per_atom": 3.85, "band_gap_eV": 0.0, "states_at_fermi_level_per_eV_per_atom": 0.39, "unenhanced_sommerfeld_coefficient_mJ_per_K2_per_mol_of_atoms": 0.92, "density_g_per_cm3": 7.38, "volume_Å3_per_atom": 19.41, "magnetic_order": "none", "dimensions_of_bonding": 3, "is_polar": false, "nearest_neighbours_Å": {"Cu–Ga": 2.41, "In–Ga": 2.67, "La–Ga": 3.25}, "neighbours": {"La": "8 Ga (4 at 3.25 and 4 at 3.30 Å), 6 Cu (4 at 3.28 and 2 at 3.50 Å) and 2 In at 3.50 Å", "Cu1": "4 Ga at 2.67 Å, 4 In at 3.03 Å and 4 La at 3.50 Å [distorted cuboctahedron]", "Cu2": "5 Ga (1 at 2.41 and 4 at 2.49 Å) and 4 La at 3.28 Å", "In": "4 Ga at 2.67 Å, 4 Cu at 3.03 Å and 4 La at 3.50 Å [distorted cuboctahedron]", "Ga1 and Ga2": "4 Cu at 2.49 Å, 4 Ga at 3.03 Å and 4 La at 3.30 Å", "Ga3": "3 Cu (1 at 2.41 and 2 at 2.67 Å), 2 In at 2.67 Å and 4 La at 3.25 Å"}, "shortest_distances_of_other_pairs_Å": {"Cu–Cu": 3.95}, "lowest_mixture_of_other_formulas": [{"formula": "LaCu9Ga4", "space_group": "I4/mcm", "share_of_atoms": 0.4, "formation_energy_eV_per_atom": -0.272, "structure_is_by_analogy": true}, {"formula": "LaGa2", "space_group": "P6/mmm", "share_of_atoms": 0.386, "formation_energy_eV_per_atom": -0.819, "structure_is_from": "the Materials Project"}, {"formula": "LaCuIn3", "space_group": "I4mm", "share_of_atoms": 0.167, "formation_energy_eV_per_atom": -0.489, "structure_is_by_analogy": true}, {"formula": "LaCuGa3", "space_group": "I4mm", "share_of_atoms": 0.048, "formation_energy_eV_per_atom": -0.608}], "energy_above_that_mixture_meV_per_atom": 15}, "notes_on_the_results": {"notes": ["No lower state came from starting with parallel or opposed spins."]}, "run_times": {"relaxation_and_ground_state": ["The learned potential PET-MAD, first guess at the structure, which DFT may not use (10 atoms): 9 s on 4 vCPUs (AMD EPYC).", "r²SCAN single point, 8 runs (10 atoms): from 9 s (192 k-points, light settings) to 30 s (192 k-points, spin-polarised, light settings) on 4 vCPUs (AMD EPYC), summing to 2.4 min.", "r²SCAN single point, 4 runs (20 atoms, spin-polarised, light settings): from 20 s (98 k-points) to 24 s (96 k-points) on 16 vCPUs (AMD EPYC), summing to 86 s.", "r²SCAN relaxation (10 atoms, 196 k-points, 5 steps): 30 s on 4 vCPUs (AMD EPYC).", "r²SCAN single point with band energies (10 atoms, 256 k-points, bands at 115 k-points): 15 s on 16 vCPUs (AMD EPYC).", "Together these used 39 vCPU-minutes."]}}